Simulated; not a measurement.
{"formula": "CsBiGeS4", "space_group": "P2_1/c", "property": "the gap in a hybrid whose share of exact exchange follows the crystal's screening", "method": {"name": "a dielectric-dependent hybrid, starting from the crystal as relaxed in r²SCAN+rVV10", "program": "dft", "run_in": "DD-r²SCANH with spin–orbit coupling", "in_general": "DD-r²SCANH is r²SCAN with a share 1/ε∞ of exact exchange at every range. Elements beyond Ni bring spin–orbit coupling, except beside some lanthanides. Zero-point motion, narrowing wide gaps by up to 1 eV, is omitted. Allowing for both, over 39 solids (Riemelmoser et al., 2026, Nat. Commun. 17, 8323) its mean error was 0.1 eV for gaps under 4.5 eV and 0.4 above. HSE06 rivals it only below 2 eV. The DFT code gives the permittivity and the levels, and our own scripts find the band edges among them.", "caveats": ["This hybrid has no fitted number, but its authors chose r²SCAN as its base by agreement with measured band gaps, and this crystal may have been among those compared."]}, "structure": {"cell": {"a": 6.543, "b": 6.847, "c": 18.995, "beta": 111.41}, "sites": [["Cs", "4e", 0.2103, 0.2523, 0.4667], ["Bi", "4e", 0.3166, 0.7054, 0.2766], ["Ge", "4e", 0.1228, 0.2267, 0.6621], ["S", "4e", 0.1471, 0.1689, 0.7806], ["S", "4e", 0.2267, 0.7547, 0.4096], ["S", "4e", 0.3127, 0.5157, 0.1402], ["S", "4e", 0.3007, 0.008, 0.1496]], "relaxed_in": "r²SCAN+rVV10", "starting_structure": "a measured one from the Crystallography Open Database"}, "values": {"band_gap_by_DD-r²SCANH_in_eV": 2.62, "excess_of_the_least_direct_gap_over_the_band_gap_by_DD-r²SCANH_in_eV": 0.19, "electronic_permittivity_by_r²SCAN": 5.64}, "notes_on_the_results": {"notes": ["The DFT code calculated the crystal as relaxed in r²SCAN+rVV10, with no atom moved, in the dielectric-dependent hybrid DD-r²SCANH, which here is r²SCAN with 17.7% exact exchange at every range.", "That share is the inverse of the electronic permittivity, which by perturbation theory in r²SCAN is 5.64, the mean of the principal values 4.33, 6.11 and 6.48.", "Band gap in DD-r²SCANH, with spin–orbit coupling: 2.62 eV, indirect, from a point near k = (0.21, 0.17, 0.25) to the zone-boundary point k = (0.5, 0, −1). The least direct gap is 2.81 eV, at the zone-boundary point k = (0.5, 0, −1). Without the coupling the band gap is 3.04 eV. The change that the coupling makes was found on a coarser k-mesh. Here k is in the reciprocal axes of the conventional cell."]}, "run_times": {"this_calculation": ["r²SCAN DFPT permittivity and Born charges with their ground state (28 atoms, 18 k-points, further k-points of its own for the field's response): 2.4 min on 16 vCPUs (AMD EPYC).", "r²SCAN-based global hybrid single point with band energies, 2 runs (28 atoms): 2.6 min (9 k-points, bands at 8 k-points) and 3.6 min (12 k-points, bands at 7 k-points) on 32 vCPUs (AMD EPYC).", "r²SCAN+SOC single point with band energies (28 atoms, 12 k-points, with a search for the band edges over many further k-points): 34 s on 16 vCPUs (Intel Xeon).", "r²SCAN-based global hybrid+SOC single point with band energies (28 atoms, 9 k-points, bands at 2 k-points): 2.7 h on 8 vCPUs (Intel Xeon).", "Together these used 26 vCPU-hours."]}}